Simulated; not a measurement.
{"formula": "Ge(SeO3)2", "space_group": "Pa-3", "property": "orbital make-up of the electronic states", "method": {"name": "r²SCAN, with Löwdin's projections of the states", "program": "our DFT code", "known_error": "In our tests on 61 crystals, our DFT code and VASP agreed within 0.05 eV on a centre and 1 point on a share nine times in ten, but another choice of orbitals often changes a share by 10 to 60% of itself, and typically moves a centre by 0.1 eV, or by 0.3 for an early metal's d and 0.7 for a metal's p."}, "notes": ["Our DFT code projects the states on free atoms' orbitals, made orthogonal by Löwdin's method, and our own script averages over energy, so counts and shares are approximate.", "A shell's centre is the mean energy of the middle 80% of its filled states, over all its element's atoms, and its marks are the means around their 10% and 90% points. Its count includes its share of the bonds, so a formally empty shell has one too.", "What a shell has below the lowest energy that is counted, as in the 2s bands of N, O and F, is left out, so its count can be short.", "Energies are from the valence-band top, and states are counted down to −12 eV, or −17 for Ge 4s. A shell may have gaps between its marks, so its centre is a mean and needn't be a level. Weight in a distant band can pull a mark far out, and the centre too.", "The shares of the highest filled and the lowest empty state are means over any states that are degenerate with them. Those within 0.3 eV can differ, since a flatter band nearby can outweigh that state.", "The rest of the states lies in shells that aren't named, such as most elements' outer s, or in no orbital, as between the atoms.", "These states are calculated without spin–orbit coupling, which would split Se 4p.", "The remaining notes are on the crystal's structure and ground state.", "The gap in r²SCAN is typically 20 to 30% too narrow, by our tests."], "caution": "The crystal's structure or ground state is in some doubt; see the notes after the results.", "structure": {"cell": {"a": 7.799}, "sites": [["Ge", "4a", 0, 0, 0], ["Se", "8c", 0.3297, 0.3297, 0.3297], ["O", "24d", 0.0279, 0.7384, 0.4699]], "relaxed_in": "r²SCAN", "starting_structure": "a calculated one from the Materials Project"}, "values": {"filled_shells": {"Ge 4s": {"electrons_per_atom": 0.6, "centre_eV": -8.59, "lower_mark_eV": -11.7, "upper_mark_eV": -5.1}, "Ge 4p": {"electrons_per_atom": 1.0, "centre_eV": -5.52, "lower_mark_eV": -9.6, "upper_mark_eV": -2.5}, "Se 4p": {"electrons_per_atom": 2.1, "centre_eV": -4.59, "lower_mark_eV": -6.9, "upper_mark_eV": -0.8}, "O 2p": {"electrons_per_atom": 4.9, "centre_eV": -2.56, "lower_mark_eV": -6.9, "upper_mark_eV": -0.4}}, "shares_within_0.3_eV_of_the_valence_band_top_percent": {"O 2p": 88, "Se 4p": 7, "the rest": 6}, "shares_within_0.3_eV_of_the_conduction_band_bottom_percent": {"Ge 4s": 38, "Se 4p": 20, "O 2p": 17, "the rest": 25}, "shares_of_the_highest_filled_state_percent": {"O 2p": 90, "Se 4p": 5, "the rest": 4}, "shares_of_the_lowest_empty_state_percent": {"Ge 4s": 39, "Se 4p": 20, "O 2p": 15, "the rest": 26}}, "ground_state": {"method": "r²SCAN", "program": "our DFT code", "energy_above_hull_meV_per_atom": 5, "magnetic_order": "none"}, "notes_on_the_results": {"notes": ["The remaining notes are on the crystal's structure and ground state.", "The crystal lies 5 meV per atom above another structure of this formula, one from the Materials Project in space group P2_1/c."]}, "run_times": {"this_property": ["Our DFT code, r²SCAN single point with density of states (36 atoms, 4×4×4 k-mesh, 7×7×7 k-mesh for the density of states): 22 s on 16 vCPUs (AMD EPYC)."]}}